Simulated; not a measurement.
{"material": "amorphous Ti₀.₆B₀.₄O₁.₈ on GaN", "family": "amorphous insulators on GaN and silicon carbide", "design": {"channel": "GaN", "host": "Ti", "guest": "B", "share": 0.4, "nitrogen": 0}, "what": "one cell of amorphous Ti₀.₆B₀.₄O₁.₈", "formula": "Ti24B16O72", "method": "Quenched from the melt with the learned potential PET-MAD, which also gave the vibrations, and relaxed with its cell in r²SCAN (our DFT code). The gap with vibrations is from one snapshot, so its difference from the gap at rest is noisy. A gap is at Γ. It passes over one filled level for every 20 anions, and up to as many empty ones that are spread over fewer than ten atoms. The optical permittivity is from r²SCAN in VASP.", "check_against_measurements": {"summary": "Barriers for holes were compared with 18 photoemission values from three groups, mostly of simple oxides on GaN. A change of insulator within one group's values was 0.63 eV off, against 1.03 eV for predicting no change, but among the metal oxides alone it was hardly better than predicting no change. Barriers for electrons failed the same check (1.6 eV off, no better than no change), and oxynitrides, the interface's own dipole and the other properties are unchecked.", "properties": {"barrier for holes": {"bar": "missed, with an error in a change of 0.63 eV, where 0.5 was allowed and predicting no change gives 1.03", "least_change_taken_as_resolved": "0.65 eV"}}, "failed": {"barrier for electrons": "an error in a change of 1.63 eV, against a bar of 0.50 and 1.60 for predicting no change"}}, "known_limit": "Against 12 measured cases on GaN and SiC, ten of this method's conduction edges were within about 0.8 eV, as often high as low. MgO's was about 3 eV too low, and that of an oxide of Al and Ti 1.5 eV too high. So a change in the barrier for electrons between insulators was no better than predicting none.", "caveats": ["By our own rule, a cell is partly crystallised if its cations' strongest Bragg peak is over half a perfect crystal's. Glassy ones have 0.15 to 0.4 of it, and some lie between.", "The hybrid's gaps of these glasses can miss those of real films by about 2 eV either way. Silica's is 9.9 eV against a measured 8.9 (Afanas'ev and Stesmans, 2000), and MgO's barriers on GaN are 2.3 eV for holes and 0.1 for electrons, against a measured 1.2 and 2.8 (Supardan and colleagues, 2019)."], "quench_ps": 14.4, "partly_crystallised": false, "density_g_cm3": 2.641, "optical_permittivity_zz": 3.597, "gap_ev": {"r2scan": 3.578, "hse06": 4.829, "dielectric_dependent_pbe0": 5.883, "dielectric_dependent_pbe0_with_vibrations": 5.617}, "cations": {"B": {"anions_around": 3.0, "median_bond_angstrom": 1.369}, "Ti": {"anions_around": 5.042, "median_bond_angstrom": 1.857}}, "largest_force_left_ev_angstrom": 0.039, "structure_from_learned_potential": {"lattice_angstrom": [[11.62, 0.0, 0.0], [0.0, 11.62, 0.0], [0.0, 0.0, 11.62]], "sites_fractional": [["B", 0.7725, 0.1868, 0.5217], ["O", 0.0182, 0.824, 0.6595], ["Ti", 0.952, 0.6034, 0.9395], ["O", 0.1132, 0.3767, 0.2986], ["Ti", 0.9022, 0.8437, 0.5509], ["B", 0.8265, 0.0004, 0.775], ["B", 0.3548, 0.6606, 0.0679], ["O", 0.7063, 0.1754, 0.9984], ["O", 0.4582, 0.6389, 0.0149], ["O", 0.9699, 0.6407, 0.2725], ["O", 0.3008, 0.9483, 0.607], ["Ti", 0.3725, 0.1103, 0.9145], ["Ti", 0.5482, 0.2129, 0.6656], ["O", 0.838, 0.8119, 0.1776], ["O", 0.7977, 0.8916, 0.7393], ["O", 0.975, 0.9949, 0.2951], ["O", 0.2084, 0.361, 0.5077], ["Ti", 0.6665, 0.8497, 0.8354], ["O", 0.6463, 0.7905, 0.3627], ["B", 0.3661, 0.5815, 0.2519], ["O", 0.497, 0.0383, 0.9878], ["O", 0.0517, 0.1977, 0.9353], ["B", 0.9933, 0.6758, 0.381], ["Ti", 0.8335, 0.653, 0.1914], ["O", 0.6657, 0.2103, 0.5614], ["O", 0.754, 0.0896, 0.788], ["O", 0.4593, 0.129, 0.776], ["O", 0.4925, 0.0649, 0.5829], ["O", 0.9303, 0.9945, 0.5335], ["O", 0.9163, 0.3293, 0.2668], ["Ti", 0.9111, 0.9487, 0.1653], ["Ti", 0.4146, 0.9799, 0.7144], ["O", 0.5352, 0.887, 0.7614], ["O", 0.3153, 0.1274, 0.0789], ["O", 0.1699, 0.013, 0.4599], ["Ti", 0.6115, 0.0078, 0.0791], ["B", 0.0289, 0.5981, 0.5718], ["O", 0.6154, 0.296, 0.7847], ["Ti", 0.9969, 0.8596, 0.8056], ["O", 0.6988, 0.9268, 0.966], ["O", 0.7921, 0.1398, 0.4165], ["O", 0.7286, 0.5642, 0.6506], ["Ti", 0.2593, 0.3615, 0.3566], ["B", 0.8401, 0.5745, 0.6802], ["O", 0.6545, 0.6691, 0.1424], ["O", 0.8662, 0.2241, 0.5873], ["B", 0.1426, 0.2388, 0.8655], ["Ti", 0.6737, 0.1212, 0.3071], ["Ti", 0.1425, 0.796, 0.0236], ["Ti", 0.1615, 0.4079, 0.6459], ["O", 0.9323, 0.0145, 0.8289], ["B", 0.0386, 0.1491, 0.0431], ["O", 0.3712, 0.0124, 0.4265], ["O", 0.4916, 0.3788, 0.1896], ["Ti", 0.9542, 0.3864, 0.8073], ["Ti", 0.5635, 0.7591, 0.2373], ["B", 0.2315, 0.1826, 0.1397], ["O", 0.8432, 0.2957, 0.871], ["Ti", 0.7929, 0.3948, 0.336], ["O", 0.6385, 0.4573, 0.9734], ["O", 0.322, 0.9848, 0.8435], ["O", 0.4772, 0.2662, 0.9831], ["O", 0.0357, 0.2134, 0.3892], ["O", 0.933, 0.0964, 0.057], ["O", 0.1031, 0.3043, 0.7742], ["O", 0.021, 0.4563, 0.9221], ["O", 0.0543, 0.6077, 0.4573], ["O", 0.409, 0.2871, 0.3918], ["O", 0.111, 0.5578, 0.6452], ["O", 0.4726, 0.5231, 0.6728], ["O", 0.9772, 0.3862, 0.6359], ["O", 0.8458, 0.3992, 0.4826], ["O", 0.1324, 0.8502, 0.8785], ["O", 0.5702, 0.0451, 0.3941], ["Ti", 0.6107, 0.6088, 0.9987], ["O", 0.5701, 0.7178, 0.5373], ["O", 0.8438, 0.5883, 0.0498], ["Ti", 0.5886, 0.5694, 0.5787], ["Ti", 0.5166, 0.3816, 0.3457], ["O", 0.0729, 0.6592, 0.0207], ["O", 0.8776, 0.5314, 0.785], ["O", 0.6611, 0.2985, 0.3221], ["O", 0.4525, 0.3259, 0.6246], ["O", 0.9205, 0.7426, 0.8708], ["O", 0.9163, 0.6269, 0.6049], ["O", 0.0456, 0.8931, 0.1], ["O", 0.4406, 0.6685, 0.2791], ["O", 0.2953, 0.7586, 0.0506], ["O", 0.1158, 0.1624, 0.1306], ["O", 0.7676, 0.5352, 0.2835], ["B", 0.0218, 0.3055, 0.3164], ["Ti", 0.0236, 0.0607, 0.4253], ["O", 0.5528, 0.144, 0.1852], ["O", 0.2995, 0.4261, 0.7143], ["O", 0.6551, 0.7007, 0.8806], ["O", 0.7459, 0.0332, 0.1994], ["B", 0.6552, 0.7767, 0.4795], ["O", 0.7473, 0.8169, 0.5359], ["B", 0.4087, 0.4251, 0.6724], ["B", 0.2784, 0.9902, 0.4993], ["Ti", 0.6242, 0.3065, 0.9344], ["B", 0.8979, 0.3349, 0.5664], ["O", 0.5812, 0.4862, 0.4486], ["O", 0.544, 0.889, 0.1597], ["O", 0.3147, 0.5791, 0.1472], ["O", 0.9561, 0.7807, 0.4197], ["B", 0.4782, 0.0413, 0.4669], ["O", 0.2814, 0.2602, 0.2142], ["O", 0.3477, 0.4932, 0.3309], ["Ti", 0.837, 0.1486, 0.9183], ["Ti", 0.4417, 0.2407, 0.1366], ["O", 0.2517, 0.2146, 0.8816]]}, "structure_after_r2scan": {"lattice_angstrom": [[11.172, 0.141, 0.192], [0.141, 11.726, -0.009], [0.192, -0.009, 11.879]], "sites_fractional": [["B", 0.7953, 0.1761, 0.5098], ["O", 0.0185, 0.8211, 0.6543], ["Ti", 0.9495, 0.607, 0.9382], ["O", 0.1003, 0.3927, 0.2961], ["Ti", 0.8956, 0.8423, 0.5512], ["B", 0.8254, 0.0005, 0.7754], ["B", 0.3604, 0.6551, 0.0766], ["O", 0.7076, 0.1679, 0.9965], ["O", 0.4709, 0.6286, 0.0294], ["O", 0.9794, 0.6409, 0.2752], ["O", 0.2915, 0.9658, 0.6201], ["Ti", 0.3741, 0.1198, 0.9177], ["Ti", 0.5667, 0.2042, 0.6698], ["O", 0.8469, 0.8117, 0.1836], ["O", 0.7926, 0.8954, 0.739], ["O", 0.9853, 0.9913, 0.2981], ["O", 0.1933, 0.3562, 0.5026], ["Ti", 0.6654, 0.844, 0.8414], ["O", 0.642, 0.8013, 0.3676], ["B", 0.3639, 0.586, 0.2604], ["O", 0.4948, 0.0381, 0.9916], ["O", 0.0432, 0.1959, 0.9346], ["B", 0.9978, 0.6746, 0.3829], ["Ti", 0.8411, 0.6545, 0.1941], ["O", 0.6914, 0.1982, 0.5663], ["O", 0.7571, 0.0963, 0.7865], ["O", 0.4702, 0.1268, 0.7812], ["O", 0.502, 0.0599, 0.5897], ["O", 0.9136, 0.9896, 0.5285], ["O", 0.903, 0.333, 0.2643], ["Ti", 0.9158, 0.9495, 0.1724], ["Ti", 0.4128, 0.9851, 0.7221], ["O", 0.5287, 0.8827, 0.7711], ["O", 0.3142, 0.1387, 0.0794], ["O", 0.156, 0.0294, 0.4777], ["Ti", 0.6121, 0.0071, 0.0796], ["B", 0.0319, 0.5951, 0.5693], ["O", 0.6154, 0.3031, 0.782], ["Ti", 0.0015, 0.8528, 0.7989], ["O", 0.7015, 0.9231, 0.9652], ["O", 0.8077, 0.1354, 0.4027], ["O", 0.7225, 0.5567, 0.6482], ["Ti", 0.2468, 0.3681, 0.3538], ["B", 0.8358, 0.5722, 0.6791], ["O", 0.6583, 0.6772, 0.1533], ["O", 0.9013, 0.213, 0.5591], ["B", 0.1372, 0.2427, 0.8667], ["Ti", 0.6749, 0.1251, 0.3032], ["Ti", 0.1454, 0.793, 0.0154], ["Ti", 0.1559, 0.3981, 0.6429], ["O", 0.9346, 0.007, 0.829], ["B", 0.0341, 0.1513, 0.0433], ["O", 0.3661, 0.0278, 0.4418], ["O", 0.4948, 0.3805, 0.1892], ["Ti", 0.943, 0.39, 0.8094], ["Ti", 0.5606, 0.7667, 0.2444], ["B", 0.2261, 0.1964, 0.1389], ["O", 0.8318, 0.297, 0.8759], ["Ti", 0.7812, 0.4028, 0.3438], ["O", 0.6504, 0.4545, 0.9768], ["O", 0.3136, 0.0003, 0.85], ["O", 0.4842, 0.2689, 0.9836], ["O", 0.0441, 0.214, 0.3629], ["O", 0.9324, 0.0903, 0.057], ["O", 0.0934, 0.2999, 0.7747], ["O", 0.0157, 0.458, 0.9187], ["O", 0.0608, 0.6061, 0.4572], ["O", 0.3998, 0.289, 0.387], ["O", 0.1139, 0.5496, 0.6406], ["O", 0.4626, 0.5083, 0.6509], ["O", 0.9663, 0.3844, 0.6405], ["O", 0.8477, 0.3945, 0.4821], ["O", 0.1406, 0.8361, 0.869], ["O", 0.5706, 0.059, 0.3981], ["Ti", 0.6317, 0.6066, 0.0101], ["O", 0.5597, 0.7034, 0.5252], ["O", 0.8326, 0.5941, 0.0473], ["Ti", 0.5879, 0.5586, 0.5668], ["Ti", 0.5092, 0.3825, 0.3421], ["O", 0.0664, 0.6601, 0.0228], ["O", 0.8687, 0.5345, 0.7848], ["O", 0.6596, 0.2938, 0.3197], ["O", 0.4654, 0.3087, 0.6144], ["O", 0.9163, 0.7412, 0.8638], ["O", 0.9149, 0.6246, 0.6051], ["O", 0.0546, 0.896, 0.0937], ["O", 0.4354, 0.6741, 0.2864], ["O", 0.2996, 0.7518, 0.0497], ["O", 0.1069, 0.1789, 0.1274], ["O", 0.7702, 0.5431, 0.2867], ["B", 0.0147, 0.3109, 0.3061], ["Ti", 0.0092, 0.0721, 0.4246], ["O", 0.5545, 0.1453, 0.1832], ["O", 0.2984, 0.3992, 0.7082], ["O", 0.6609, 0.6965, 0.8886], ["O", 0.7511, 0.0307, 0.198], ["B", 0.6471, 0.7728, 0.4796], ["O", 0.7352, 0.8077, 0.5441], ["B", 0.4097, 0.4054, 0.6593], ["B", 0.2689, 0.0069, 0.515], ["Ti", 0.6372, 0.309, 0.9279], ["B", 0.9058, 0.3309, 0.5592], ["O", 0.6013, 0.4724, 0.4395], ["O", 0.5417, 0.8947, 0.1648], ["O", 0.3134, 0.5814, 0.1584], ["O", 0.9543, 0.7776, 0.4214], ["B", 0.4789, 0.049, 0.4768], ["O", 0.2756, 0.2721, 0.2113], ["O", 0.3481, 0.4959, 0.3371], ["Ti", 0.8441, 0.1449, 0.9171], ["Ti", 0.4441, 0.2465, 0.1334], ["O", 0.2507, 0.2292, 0.8884]]}, "run_times": ["r²SCAN and HSE06 on the channel's crystal in our DFT code (4 atoms): 11 s on 16 vCPUs (Intel Xeon).", "melt, quench and vibrations of the glass with PET-MAD, 6 runs (112 atoms): 1,179 to 2,327 s each on 4 vCPUs (AMD EPYC, Intel Xeon).", "r²SCAN relaxation of the glass in our DFT code, 6 runs (112 atoms): 218 to 705 s each on 16 vCPUs (AMD EPYC, Intel Xeon).", "levels of the glass in our DFT code, once with HSE06 and twice with dielectric-dependent PBE0, 6 runs (112 atoms): 315 to 599 s each on 16 vCPUs (AMD EPYC).", "melt and quench of the insulator on the channel with PET-MAD, 10 runs (289 atoms): 810 to 5,289 s each on 16 vCPUs (AMD EPYC, Intel Xeon).", "r²SCAN relaxation of the stack in our DFT code, 10 runs (379 atoms): 434 to 1,905 s each on 16 vCPUs (Intel Xeon)."]}